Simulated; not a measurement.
{"material": "amorphous B₀.₇Nb₀.₃O₁.₈ on 4H-SiC", "family": "amorphous insulators on GaN and silicon carbide", "design": {"channel": "4H-SiC", "host": "B", "guest": "Nb", "share": 0.3, "nitrogen": 0}, "what": "band alignment of amorphous B₀.₇Nb₀.₃O₁.₈ on 4H-SiC(0001)", "method": "The line-up is the mean of 10 stacks in r²SCAN, and the insulator's edges are the median of 6 vibrating cells in dielectric-dependent PBE0. All were quenched with the learned potential PET-MAD. The channel's edges are HSE06's, with spin–orbit coupling. The code is our DFT code, but for the channel's lattice and spin–orbit shift and the permittivity, which are VASP's. The interfaces are abrupt, with no interlayer. A stack has a gap if r²SCAN gives it over 0.3 eV at its one k-point. The others are averaged in, and the barriers are unsound if they are the majority. The optical permittivity is from r²SCAN in VASP.", "check_against_measurements": {"summary": "Barriers for holes were compared with 18 photoemission values from three groups, mostly of simple oxides on GaN. A change of insulator within one group's values was 0.63 eV off, against 1.03 eV for predicting no change, but among the metal oxides alone it was hardly better than predicting no change. Barriers for electrons failed the same check (1.6 eV off, no better than no change), and oxynitrides, the interface's own dipole and the other properties are unchecked.", "properties": {"barrier for holes": {"bar": "missed, with an error in a change of 0.63 eV, where 0.5 was allowed and predicting no change gives 1.03", "least_change_taken_as_resolved": "0.65 eV"}}, "failed": {"barrier for electrons": "an error in a change of 1.63 eV, against a bar of 0.50 and 1.60 for predicting no change"}}, "known_limit": "Against 12 measured cases on GaN and SiC, ten of this method's conduction edges were within about 0.8 eV, as often high as low. MgO's was about 3 eV too low, and that of an oxide of Al and Ti 1.5 eV too high. So a change in the barrier for electrons between insulators was no better than predicting none.", "caveats": ["By our own rule, a cell is partly crystallised if its cations' strongest Bragg peak is over half a perfect crystal's. Glassy ones have 0.15 to 0.4 of it, and some lie between.", "The hybrid's gaps of these glasses can miss those of real films by about 2 eV either way. Silica's is 9.9 eV against a measured 8.9 (Afanas'ev and Stesmans, 2000), and MgO's barriers on GaN are 2.3 eV for holes and 0.1 for electrons, against a measured 1.2 and 2.8 (Supardan and colleagues, 2019)."], "percent_of_stacks_with_a_gap": 100.0, "channel_gap_ev": 3.137, "values": {"electron_barrier_ev": 0.857, "hole_barrier_ev": 2.834, "insulator_gap_ev": 6.828, "density_g_cm3": 2.432, "optical_permittivity": 2.631}, "standard_errors_of_sampling": {"electron_barrier_ev": 0.158, "hole_barrier_ev": 0.182, "insulator_gap_ev": 0.177, "density_g_cm3": 0.042, "optical_permittivity": 0.063}, "partly_crystallised_but_counted_with_the_rest": {"stacks": "0 of 10", "cells_of_the_glass": "0 of 6"}, "definitions": "The barrier for holes is the channel's valence edge less the insulator's, and that for electrons is the insulator's conduction edge less the channel's. By our own rule, the glass's valence edge passes over one filled level for every 20 anions, which in oxides usually puts it 0.2 to 0.7 eV under the highest, and with nitrogen can put it further. Its conduction edge passes over up to as many empty levels that are spread over fewer than ten atoms.", "run_times": ["r²SCAN and HSE06 on the channel's crystal in our DFT code (8 atoms): 8 s on 16 vCPUs (Intel Xeon).", "melt, quench and vibrations of the glass with PET-MAD, 6 runs (112 atoms): 1,916 to 3,108 s each on 4 vCPUs (AMD EPYC).", "r²SCAN relaxation of the glass in our DFT code, 6 runs (112 atoms): 292 to 1,281 s each on 16 vCPUs (AMD EPYC, Intel Xeon).", "levels of the glass in our DFT code, once with HSE06 and twice with dielectric-dependent PBE0, 6 runs (112 atoms): 316 to 474 s each on 16 vCPUs (AMD EPYC, Intel Xeon).", "melt and quench of the insulator on the channel with PET-MAD, 10 runs (292 atoms): 987 to 1,894 s each on 16 vCPUs (AMD EPYC, Intel Xeon).", "r²SCAN relaxation of the stack in our DFT code, 10 runs (388 atoms): 258 to 511 s each on 16 vCPUs (AMD EPYC, Intel Xeon)."]}